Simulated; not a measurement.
{"fragment": "cyclo[CCCHCHCH]", "formula": "C5H3", "face": "Mo(110)", "about": "Part of a network of reactions for the thermal atomic layer deposition of Mo on itself. The slab was cut from the crystal at rev-vdW-DF2's lattice (a = 3.149 Å), and is 6.7 Å thick, with its lowest 50% of atoms held. In rev-vdW-DF2's tests of this slab with Cl, CO and an adatom, a finer k-mesh than the energies' moved an energy of adsorption by up to 0.03 eV (1.5%), a wider cell (where the site was the same) by 0.02 eV (0.8%), and more held layers by 0.02 eV (0.9%), where the percentages are of those energies' mean size. ", "method": "Plane-wave PAW DFT. rev-vdW-DF2 made the structures and vibrations, from starts that learned potentials proposed, and r²SCAN+rVV10, optB88-vdW and RPBE are single points on those structures. optB88-vdW is close kin to rev-vdW-DF2, so their agreement shows little, and RPBE has no dispersion, so it binds large fragments too weakly. A star marks what is adsorbed. Each fragment is alone in its cell on a clean face, where a film that grows is crowded and rough. Energies are electronic, with no zero-point energy unless they say so. The slab is Mo64, with its lowest 32 atoms held, in a cell of 1.12 nm² by 25 Å, with a dipole correction. Its k-mesh is 2×2 shifted for structures and 3×3 for energies, which are extrapolated from a Gaussian smearing of 0.2 eV. Each energy had a search for lower electronic states. rev-vdW-DF2's also tested for a magnet, and the other methods have spin only where it found one. Free molecules and solids were relaxed in rev-vdW-DF2 too, in cells and meshes of their own, and each method has one cutoff for them and the slab. Atoms count as bonded within 1.22 times the sum of their covalent radii plus 0.1 Å, and hollows of different stacking aren't told apart. Wavenumbers are with the slab held still, so by the reduced mass the stretch of a bond to one of its atoms is too low, by up to about half where that atom is much the lighter.", "search": "The learned potential PET-MAD relaxed 112 starts, which were made by docking it at random sites. It then tried 96 changes to the lowest. Another learned potential relaxed 144 more starts. DFT relaxed 3 of the proposed structures.", "known_errors": ["Against 9 binding energies of H, O and small molecules on Ru, Rh and Ir, derived from measurements, the mean absolute error was 0.33 eV (29% of the mean size) in rev-vdW-DF2, 0.49 (43%) in r²SCAN+rVV10, 0.33 (29%) in optB88-vdW and 0.29 (25%) in RPBE. In rev-vdW-DF2, all of them were too strong. RPBE's error is mostly that of NH₃ and two alkanes, which it binds too weakly or not at all. In rev-vdW-DF2, 7 differences between them of over 0.2 eV (0.61 on average) were 25% off, and 100% had the right sign. So rev-vdW-DF2 missed our pass mark (0.2 eV and 25%, with differences under 50% off and 85% right in sign). Trends between faces are barely tested. No measured case had a halogen, a precursor or a large ligand, or was on Mo or a compound.", "A random 75 early fragments were searched again, about three times as hard and from another seed. In rev-vdW-DF2 that found a state over 0.1 eV lower (3% of a mean formation energy) in 6 of them, by at most 0.8 eV. The larger ones among them had had about 50 to 65 starts on PET-MAD, where later ones have 112."], "first_starts_that_became_something_else_on_PET-MAD": {"CHCHCHCC*": 1, "CCHCCC* + 2 H*": 1}, "formation_energy_eV": {"reaction": "5 CH4(g) → cyclo[CCCHCHCH]* + 8.5 H2(g)", "rev-vdW-DF2": 4.07, "r²SCAN+rVV10": 4.63, "optB88-vdW": 4.18, "RPBE": 5.71, "range": "1.64 eV, 35% of their mean size (0.56 eV without RPBE)", "signs": "agree"}, "in_rev-vdW-DF2": {"bonded": "C to 3 Mo (×2); C to 1 Mo (×3)", "bonds_to_the_slab_Å": {"C1–Mo(s)": [2.21, 2.23, 2.27], "C2–Mo(s)": [2.21, 2.23, 2.27], "C3–Mo(s)": [2.38], "C5–Mo(s)": [2.44], "C7–Mo(s)": [2.38]}, "own_bonds_Å": {"C1–C2": 1.48, "C2–C3": 1.45, "C3–H4": 1.09, "C3–C5": 1.42, "C5–H6": 1.09, "C1–C7": 1.45, "C5–C7": 1.42, "C7–H8": 1.09}, "bader_charge_e": -1.33, "bader_charges_e": {"C1": -0.58, "C2": -0.58, "C3": -0.14, "H4": 0.06, "C5": -0.1, "H6": 0.07, "C7": -0.14, "H8": 0.06}, "work_function_eV": {"clean": 4.84, "with_it": 4.34}, "d_band_centre_of_the_bonded_atoms_when_clean_eV": -0.21, "largest_move_of_a_slab_atom_Å": 0.35, "wavenumbers_cm-1": "108 177 204 288 336 402 552 614 784 786 814 821 868 947 1034 1056 1075 1123 1259 1338 1357 3103 3106 3133", "poses_and_their_eV_above_it_on_the_structures_mesh": [["C to 3 Mo (×2); C to 1 Mo (×3)", 0.0], ["C to 3 Mo; C to 2 Mo (×2); C to 1 Mo (×2)", 0.42], ["C to 3 Mo (×2)", 0.48]], "structure_Å": "C1 0.00 0.00 1.56; C2 1.21 -0.86 1.56; C3 2.22 -0.14 2.32; H4 3.21 -0.52 2.59; C5 1.69 1.11 2.74; H6 2.23 1.87 3.30; C7 0.34 1.19 2.32; H8 -0.35 1.99 2.59; Mo(s) 1.58 0.96 0.31; Mo(s) -0.32 -1.73 0.13; Mo(s) -1.33 0.81 -0.01; Mo(s) 2.42 -1.84 -0.01"}, "run_times": ["a search for a fragment's poses with the learned potential PET-MAD (72 atoms): 297 s on 16 vCPUs (AMD EPYC).", "relaxations with a learned potential, and not DFT (72 atoms): 19 s on one shared H100.", "rev-vdW-DF2 relaxation of a slab, 4 runs (64 to 72 atoms): 29 to 211 s each on 16 vCPUs (AMD EPYC).", "rev-vdW-DF2 single point on a slab, with a search for lower electronic states, 3 runs (64 to 72 atoms): 20 to 304 s each on 16 vCPUs (AMD EPYC).", "r²SCAN+rVV10 single point on a slab, with a search for lower electronic states, 2 runs (64 to 72 atoms): 148 to 166 s each on 16 vCPUs (AMD EPYC).", "optB88-vdW single point on a slab, with a search for lower electronic states, 2 runs (64 to 72 atoms): 41 to 114 s each on 16 vCPUs (AMD EPYC, Intel Xeon).", "RPBE single point on a slab, with a search for lower electronic states, 2 runs (64 to 72 atoms): 45 to 67 s each on 16 vCPUs (AMD EPYC).", "rev-vdW-DF2 force constants of an adsorbate by finite differences in the DFT code, 2 runs (72 atoms): 409 to 428 s each on 16 vCPUs (AMD EPYC)."]}